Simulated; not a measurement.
{"property": "core-level binding energies and their shifts (XPS)", "surface": "Ir(111), with a quarter layer of O in fcc hollows (2×2)", "species": "CH3 (methyl radical), adsorbed whole. Its C is bonded to 1 Ir of the surface.", "structure_from": "r²SCAN+rVV10 in our DFT code relaxed it, after a search with a learned potential. It's the lowest structure found in which the adsorbate stays whole, and its reactions, which may lead lower, weren't searched for. In that functional it lies at -2.27 eV from the clean slab and the free adsorbate.", "series": ["Core levels after adsorption of CHx on Ir(111), with a quarter layer of O in fcc hollows (2×2), changing the number of H", "Core levels after adsorption of the radicals CH3, NH2, OH and F on Ir(111), with a quarter layer of O in fcc hollows (2×2), changing the element"], "slab": "The slab was cut from the bulk crystal, with 4 atomic layers. The lowest 2 are held at the bulk's places. Here its cell has 64 Ir, 4 O, C and 3 H in all, on 1.02 nm², which makes 0.98 of the added species per nm².", "definition": "A binding energy is the energy that takes one electron out of that atom's core shell, with the other electrons relaxed and the nuclei held, as in the main line of an X-ray photoelectron spectrum (XPS). It counts from the Fermi level. For a shift from a gas, the clean face's work function is added. A shift is this line less the other, so that a positive one is a higher binding energy. Its initial-state part is the change in the depth of the shell's Kohn–Sham level without a hole, and its final-state part is the rest, which is negative where the hole is better screened. Satellites, multiplets and vibrations are left out.", "method": "Plane-wave PAW DFT in VASP 6.6.1, in r²SCAN, RPBE and PBEsol, all on that one structure, with a cutoff of 450 eV, real-space projectors, Gaussian smearing of 0.15 eV, a shifted 3×3 mesh, and the Coulomb kernel cut off across the vacuum. The PAW files are Ir, O, C and H. Each energy is the difference of two self-consistent total energies, with and without the hole (ΔSCF). The hole is spherical and has no spin, and the rest of the core is frozen. The runs have no spin. The electron goes to the Fermi level. Our own classical correction, for a charge and its mirror image with the calculated dipole, takes out the repulsion of the hole's periodic images. Charges are Bader's, from critic2, and count the hole's own. They're only a rough guide to a shift, since a hole makes its atom's basin swell, and the border between two atoms of one element moves easily. So a species' gain of Bader electrons overstates what the hole draws from the slab, most of all where its atom is bonded to the surface. A bond here is a distance within about 0.4 Å of the sum of two covalent radii.", "scale": "The calculation gives only differences, so each functional is made to match one measured line of each element, which no shift depends on: C 1s at 290.84 eV in CH4 gas (as given by Wang and Chong, 2025); Ir 4f7/2 at 60.8 eV from the Fermi level in iridium (as given by the X-Ray Data Booklet).", "known_errors": "Our lab check was on faces of metals, clean and with atoms or small molecules. r²SCAN missed 19 measured shifts of the substrate's own top atoms by 0.07 eV on average, or 20% of their mean size (RPBE by 0.06 eV and PBEsol by 0.06 eV), and by 0.1 at most, and had the right sign in 15 of the 15 of 0.2 eV or more. It missed 34 binding energies by 0.20 eV on average, or 0.05% (RPBE by 0.26 eV and PBEsol by 0.27 eV), and by 0.7 at most. In a change of those from one species or surface to another it missed by 0.29 eV, or 23% of the changes' mean size. That met our own marks. On the molecules by which we chose the PAW files, r²SCAN's shifts differed on average from those of all-electron PySCF, whose whole core relaxes, by 0.05 eV for C (1%; 10 molecules; 0.03 eV in the final-state part alone). No all-electron calculation has tested the frozen core of Ir. In tests on Al, Cu or Ru, a line moved by 0.02 eV on average and 0.07 at most with the holes twice as far apart, at the same coverage (6 holes, in PBEsol); by 0.01 eV on average and 0.02 at most with a finer k-mesh (6 holes, in PBEsol); by 0.04 eV on average and 0.14 at most with a cutoff of 600 eV and exact projectors (6 holes, in r²SCAN). At the top of a tall species the holes' distance moved one by 0.11 eV. No thicker slab of a metal was tested. No shift of a surface species from a free molecule was checked against measurements, and such a one also has the error of the face's vacuum level. The lines are for this coverage, and include the field of the species in the other cells. In three PBEsol tests outside metals, a quarter of the coverage moved a line by 0.14 to 0.37 eV, or 14 to 27% of the species' change to the vacuum level. A line also depends on its structure: bonds 0.02 Å shorter moved one molecule's Hf 4f by 0.22 eV.", "substrate": {"about": "Its own lines are of a hole in a supercell of 64 atoms of the bulk crystal, at the slab's calculated lattice. The scales' crystals have lattices of their own, so even a pure metal's line can differ a little from the one that sets its scale.", "binding_energy_eV": {"Ir 4f7/2": {"r²SCAN": 60.81, "RPBE": 60.81, "PBEsol": 60.81}}, "clean_face's_work_function_eV": {"r²SCAN": 5.71, "RPBE": 5.47, "PBEsol": 5.73}, "work_function_with_the_species_in_r²SCAN_eV": 5.6}, "lines": [{"line": "C 1s", "atom": "C1", "which_is": "C in CH3, bonded to 3 H, and to Ir of the surface", "atoms_like_it_with_itself": 1, "bond_lengths_ang": {"H": [1.09, 1.09, 1.09], "surface Ir": [2.1]}, "height_over_the_clean_face's_outermost_heavy_atom_ang": 0.9, "binding_energy_eV": {"r²SCAN": 282.35, "RPBE": 282.51, "PBEsol": 282.52}, "shifts": [{"from": "free CH4's C bonded to 4 H", "eV": {"r²SCAN": -2.78, "RPBE": -2.87, "PBEsol": -2.58}, "initial-state_part_in_r²SCAN_eV": 1.11, "final-state_part_in_r²SCAN_eV": -3.89}], "in_r²SCAN": {"bader_charge_without_and_with_the_hole_e": [-0.16, -1.11], "species'_gain_of_bader_electrons_with_the_hole": 0.67, "correction_for_the_hole's_images_already_included_eV": -0.03}}, {"line": "Ir 4f7/2", "atom": "Ir2", "which_is": "surface Ir bonded to 9 Ir, and to C of the species", "atoms_like_it_with_itself": 1, "bond_lengths_ang": {"Ir": "2.72 to 2.75", "species C": [2.1]}, "height_over_the_clean_face's_outermost_heavy_atom_ang": -1.2, "binding_energy_eV": {"r²SCAN": 60.35, "RPBE": 60.37, "PBEsol": 60.37}, "shifts": [{"from": "the substrate's own line", "eV": {"r²SCAN": -0.46, "RPBE": -0.44, "PBEsol": -0.44}, "initial-state_part_in_r²SCAN_eV": -0.57, "final-state_part_in_r²SCAN_eV": 0.11}], "in_r²SCAN": {"bader_charge_without_and_with_the_hole_e": [0.08, -0.11], "correction_for_the_hole's_images_already_included_eV": 0.0}}], "agreement_of_the_functionals": {"shifts_whose_sign_they_agree_on": 2, "shifts_whose_sign_they_disagree_on": 0, "their_mean_span": "0.15 eV, or 10% of the shifts' mean size"}, "clean_face's_top_atoms'_binding_energies_in_r²SCAN_eV": ["Ir bonded to O and 9 Ir, 1.2 Å deep: 60.71", "Ir bonded to 9 Ir, 1.3 Å deep: 60.08", "Ir bonded to 12 Ir, 3.4 Å deep: 60.88"], "structure": {"about": "In Å, with z along the outward normal. The atoms with lines are numbered, and the rest of the species and the slab's nearest atoms follow.", "cell_ang": [[10.844, 0.0, 0.0], [-5.422, 9.391, 0.0], [0.0, 0.0, 20.0]], "atoms": ["C1 0.00 0.00 0.00", "Ir2 0.01 -0.01 -2.10", "H 0.90 0.50 0.36", "H -0.88 0.53 0.36", "H -0.02 -1.03 0.36", "O -2.71 1.56 -0.95", "O 0.01 -3.14 -0.95", "O 2.72 1.56 -0.95", "Ir -1.41 -2.32 -2.15", "Ir -2.71 -0.08 -2.15", "Ir 1.43 -2.33 -2.15", "Ir 2.73 -0.07 -2.15", "Ir 1.30 2.39 -2.15", "Ir -1.29 2.39 -2.15", "Ir 0.01 -1.56 -4.37", "Ir -1.33 0.77 -4.38", "Ir 1.36 0.77 -4.37"]}, "run_times": ["the ground state of a slab in VASP, in PBEsol and then RPBE and then r²SCAN (72 atoms): 2,031 s on 16 vCPUs (AMD EPYC).", "a core hole of a slab in VASP, in PBEsol and then RPBE and then r²SCAN, 2 runs (72 atoms): 1,613 to 2,813 s each on 16 vCPUs (AMD EPYC)."]}